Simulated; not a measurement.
{"formula": "Ca3Y3Pt4", "space_group": "Amm2", "property": "plasma frequency and Fermi velocity", "method": {"name": "r²SCAN", "program": "The DFT code and BoltzTraP2 26.3.1", "known_error": "In our tests on 28 metals, its plasma frequencies missed the measured ones by 13% in the median and were mostly too high, most of all in the magnets Fe and FeSn, at 1.7 and 2.6 times the measured."}, "notes": ["BoltzTraP2 interpolated the bands from 999 irreducible k-points. The sums over the Fermi surface are at 300 K, without spin–orbit coupling. The plasma frequency is Drude's, unscreened. All electrons are taken to have one mean free path λ, which isn't calculated. Correlations that make electrons heavier are left out."], "values": {"plasma_frequency_eV": 2.75, "rms_fermi_velocity_1e5_m_per_s": 3.24, "resistivity_times_mean_free_path_1e-16_ohm_m2": 23.2, "lowest_plasma_frequency_eV": 2.5, "highest_plasma_frequency_eV": 3.14, "resistivity_times_mean_free_path_along_best_axis_1e-16_ohm_m2": 17.8, "resistivity_times_mean_free_path_along_worst_axis_1e-16_ohm_m2": 28.7}, "structure": {"cell": {"a": 3.938, "b": 10.919, "c": 11.162}, "sites": [["Ca", "2a", 0, 0, 0], ["Ca", "4e", 0.5, 0.2459, 0.0925], ["Y", "2a", 0, 0, 0.6874], ["Y", "4d", 0, 0.1574, 0.3446], ["Pt", "2b", 0.5, 0, 0.2181], ["Pt", "2b", 0.5, 0, 0.4849], ["Pt", "4e", 0.5, 0.1402, 0.8353]], "relaxed_in": "r²SCAN", "starting_structure": "a calculated one from the Alexandria database"}, "ground_state": {"method": "r²SCAN", "program": "dft", "energy_above_hull_meV_per_atom": 54, "magnetic_order": "none"}, "notes_on_the_results": {"notes": ["The plasma frequency is 3.14 eV along a, 2.58 along c and 2.50 along b, with a root mean square of 2.75. On their own k-mesh, these sums have 0.66 states per eV and atom at the Fermi level.", "The resistivity times λ is 17.8 × 10⁻¹⁶ Ω m² along a, 26.1 along c and 28.7 along b, with a harmonic mean of 23.2."]}, "run_times": {"this_property": ["r²SCAN single point with band energies, 7 runs (10 atoms, 180 k-points): from 14 s (bands at 60 k-points) to 44 s (bands at 999 k-points) on 16 vCPUs (AMD EPYC), summing to 3.0 min.", "BoltzTraP2, band interpolation and Boltzmann transport, 4 runs (10 atoms, 5 bands): from 3 s (60 irreducible k-points) to 7 s (999 irreducible k-points) on 4 vCPUs (AMD EPYC), summing to 16 s.", "Together these used 49 vCPU-minutes."]}}